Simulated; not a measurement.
{"formula": "RuI2Br", "space_group": "Ama2", "property": "band gap", "method": {"name": "HSE06, without phonons or spin–orbit coupling", "program": "dft", "known_error": "In our one test on a magnet of a 4d or 5d metal HSE06's gap was about 2 eV wider than the measured one, and in 44 magnetic insulators of 3d metals it missed by 0.7 eV on average."}, "notes": ["The least direct gap is taken within one spin.", "Spin–orbit coupling, which is left out, may narrow this gap.", "In our tests on 207 iodides, it took 0.2 eV off the gap in the median, and up to 0.5.", "HSE06's band edges were sought on its k-mesh, at points where the ground state's bands lie at or near their edges, and where its own levels pointed to a narrower gap. So a place that symmetry doesn't fix is usually taken from those bands, and is only rough.", "HSE06 with spin–orbit coupling isn't set up here for magnets.", "An atomic sphere holds only a third to three quarters of a 4d or 5d ion's spin.", "Coordinates of k are in the reciprocal axes of the conventional cell.", "The remaining notes are on the crystal's structure and ground state.", "Without a U, r²SCAN+rVV10 can turn an insulating oxide or halide with moments into a metal.", "The magnetic orders were compared without spin–orbit coupling, which is strong on Ru, and can change which is lowest.", "r²SCAN+rVV10 can give a metal moments that are too large, or that the real one lacks, and can choose the wrong order."], "caution": "The crystal's structure or ground state is in some doubt; see the notes after the results.", "structure": {"cell": {"a": 6.306, "b": 6.782, "c": 11.607}, "sites": [["Ru", "4a", 0, 0, 0], ["I", "4b", 0.25, 0.157, 0.1582], ["I", "4b", 0.25, 0.1804, 0.4973], ["Br", "4b", 0.25, 0.1431, 0.849]], "relaxed_in": "r²SCAN+rVV10", "starting_structure": "a calculated one from the Open Quantum Materials Database"}, "values": {"band_gap_eV": 0.54, "gap_type": "indirect", "valence_top_at": "Γ", "conduction_bottom_at": "zone-boundary point k = (0, 0.5, 0.5)", "least_direct_gap_eV": 0.73, "least_direct_gap_at": "near k = (0, 0.42, 0.58)", "band_gap_with_spin_orbit_eV": null, "sizes_of_the_largest_moments_within_atomic_spheres_μB": {"Ru": 0.79}}, "ground_state": {"method": "r²SCAN+rVV10", "program": "dft", "energy_above_hull_meV_per_atom": 11, "band_gap_eV": 0.0, "band_gap_with_spin_orbit_eV": 0.0, "magnetic_order": "ferromagnetic"}, "notes_on_the_results": {"notes": ["Both edges belong to the minority spin.", "The structure was relaxed as a metal's, since r²SCAN+rVV10 leaves it no gap.", "The remaining notes are on the crystal's structure and ground state.", "A distortion to a lower symmetry shifts atoms by up to 0.06 Å, which is averaged out in the structure that is given."]}, "run_times": {"this_property": ["HSE06 single point with band energies, 4 runs (8 atoms, 64 k-points, spin-polarised): from 2.1 min to 3.0 min (both of those: bands at 8 k-points) on 16 vCPUs (Intel Xeon), summing to 9.3 min.", "PBEsol+U single point, 2 runs (8 atoms, 20 k-points, spin-polarised): 18 to 28 s each on 4 vCPUs (Intel Xeon).", "PBEsol+U search for the lowest filling of the orbitals (8 atoms, 20 k-points, spin-polarised, light settings): 13 min on 4 vCPUs (Intel Xeon).", "Together these used 3.4 vCPU-hours."]}}